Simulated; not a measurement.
{"title": "Sn dissolved in RuAl", "series": ["Guests in RuAl, on the Al site", "Guests in RuAl, on the Ru site", "Sn in intermetallic compounds, on a host atom's site"], "method": "Plane-wave PAW DFT in our DFT code, in a neutral periodic cell of the ideal crystal, of fixed size, at 0 K, with no zero-point energy or spin–orbit coupling. The learned potential PET-MAD-S 1.6 proposed starting structures, and gives none of the values. r²SCAN relaxed them with quicker settings: a 2×2×2 k-mesh, a smearing of 0.2 eV, coarser grids, larger cores for a host's late metals, and plane waves that fade out around 390 eV. r²SCAN's energies are single points at those structures, on a 5×5×5 mesh (interpolated from a coarser one) with that cutoff at 450 eV and a search for lower electronic and magnetic states, and are extrapolated from a smearing of 0.1 eV to none. PBEsol, RPBE and optB86b-vdW gave single points on the coarse mesh, with spin only where r²SCAN has moments and with those structures stretched to each one's own lattice, and take r²SCAN's correction for the mesh.", "definitions": "A solution energy is that of putting one guest atom in the crystal, and is positive where that costs energy. The guest comes from white (β) Sn. A removed host atom goes to a reservoir at either of two limits. Each is where the host meets that pure element (hexagonal close-packed Ru; face-centred cubic Al) or, if that comes first, where the other element's vacancies cost nothing. Each method has its own limits, which are named as in r²SCAN. These are outer bounds, which ignore antisites, the host's other compounds and any that the guest would form. A relaxation volume is by how much the defect would swell a free crystal, from the cell's pressure. The strain energy is roughly what that swelling would take off the solution energy, and hasn't been taken off. A route's highest saddle includes the making of any vacancy, and so is its activation energy in equilibrium, along its easiest direction. Routes and sites that aren't listed aren't compared, and may be lower.", "known_errors": "These solution energies haven't been checked against measurements. In compounds, activation energies were on average 51% off the measured ones, and 9 of 10 were too high. That misses our mark for the values. In tests, a final mesh 1.6 times as dense moved 9 solution energies by 0.03 eV on average (0.9% of their size, and 0.06 eV at most). Cells of twice the size moved 15 solution energies by 0.05 eV on average (1.4% of their size, and 0.19 eV at most). VASP in our DFT code's place moved 9 solution energies by 0.01 eV on average (0.3% of their size, and 0.03 eV at most).", "doubts": ["Some of these results are doubtful; see the notes after them."], "host": {"name": "RuAl", "structure": "CsCl type", "space_group": "Pm-3m (221)", "r²SCAN lattice constants, Å": [2.983, 2.983, 2.983], "r²SCAN bulk modulus, GPa": 220, "supercell": "108 sites, at least 12.66 Å from their images", "formation energy, eV per atom": {"r²SCAN": -0.71, "PBEsol": -0.63, "RPBE": -0.63, "optB86b-vdW": -0.63}, "r²SCAN mean Bader charges, e": {"Ru": -2.12, "Al": 2.12}, "r²SCAN chemical potentials, in eV from the pure elements'": {"Ru-rich": {"Ru": 0.0, "Al": -1.42}, "Al-rich": {"Ru": -1.42, "Al": 0.0}}}, "sites": {"on the Ru site": {"solution energy, eV": {"against pure Ru": {"r²SCAN": 1.03, "PBEsol": 1.15, "RPBE": 1.24, "optB86b-vdW": 1.21}, "Ru-rich": {"r²SCAN": 1.03, "PBEsol": 1.15, "RPBE": 1.24, "optB86b-vdW": 1.21}, "Al-rich": {"r²SCAN": -0.39, "PBEsol": -0.1, "RPBE": -0.02, "optB86b-vdW": -0.04}}, "agreement": "r²SCAN, PBEsol, RPBE and optB86b-vdW put its value against pure Ru from 1.03 to 1.24 eV, a spread of 20% of r²SCAN's value.", "in r²SCAN": {"guest's nearest atoms' distances, Å": {"Al": [2.78, 2.78, 2.78, 2.78, 2.79, 2.79, 2.79, 2.79], "Ru": [2.89, 2.89, 2.89, 2.89, 2.89, 2.89]}, "guest's Bader charge, e": -0.49, "guest's Bader volume, Å³": 19.9, "guest's moment, μB": 0.0, "relaxation volume, Å³": 8.4, "those distances in the perfect crystal, Å": {"Al": [2.58, 2.58, 2.58, 2.58, 2.58, 2.58, 2.58, 2.58], "Ru": [2.98, 2.98, 2.98, 2.98, 2.98, 2.98]}, "guest's distance from the site, Å": 0.0, "largest move of a host atom, Å": 0.2, "strain energy of the fixed cell, eV": 0.03, "atoms around the guest (x y z from it, Å)": "Al 1.61 1.61 1.61; Al 1.61 -1.61 1.61; Al -1.61 -1.61 1.61; Al 1.61 1.61 -1.61; Al -1.61 1.61 -1.61; Al 1.61 -1.61 -1.61; Al -1.61 1.61 1.61; Al -1.61 -1.61 -1.61; Ru 0.00 0.00 2.89; Ru 0.00 0.00 -2.89; Ru -2.89 0.00 0.00; Ru 2.89 0.00 0.00; Ru 0.00 -2.89 0.00; Ru 0.00 2.89 0.00"}}, "on the Al site": {"solution energy, eV": {"against pure Al": {"r²SCAN": 1.23, "PBEsol": 1.15, "RPBE": 1.29, "optB86b-vdW": 1.27}, "Ru-rich": {"r²SCAN": -0.19, "PBEsol": -0.1, "RPBE": 0.02, "optB86b-vdW": 0.02}, "Al-rich": {"r²SCAN": 1.23, "PBEsol": 1.15, "RPBE": 1.29, "optB86b-vdW": 1.27}}, "agreement": "r²SCAN, PBEsol, RPBE and optB86b-vdW put its value against pure Al from 1.15 to 1.29 eV, a spread of 11% of r²SCAN's value.", "in r²SCAN": {"guest's nearest atoms' distances, Å": {"Ru": [2.63, 2.63, 2.63, 2.63, 2.63, 2.63, 2.63, 2.63], "Al": [3.02, 3.02, 3.02, 3.02, 3.02, 3.02]}, "guest's Bader charge, e": 0.6, "guest's Bader volume, Å³": 14.0, "guest's moment, μB": 0.0, "relaxation volume, Å³": 6.6, "those distances in the perfect crystal, Å": {"Ru": [2.58, 2.58, 2.58, 2.58, 2.58, 2.58, 2.58, 2.58], "Al": [2.98, 2.98, 2.98, 2.98, 2.98, 2.98]}, "guest's distance from the site, Å": 0.0, "largest move of a host atom, Å": 0.05, "strain energy of the fixed cell, eV": 0.02, "atoms around the guest (x y z from it, Å)": "Ru 1.52 -1.52 1.52; Ru -1.52 -1.52 1.52; Ru 1.52 -1.52 -1.52; Ru 1.52 1.52 -1.52; Ru -1.52 1.52 -1.52; Ru -1.52 1.52 1.52; Ru -1.52 -1.52 -1.52; Ru 1.52 1.52 1.52; Al 0.00 0.00 3.02; Al 0.00 0.00 -3.02; Al 3.02 0.00 0.00; Al 0.00 3.02 0.00; Al 0.00 -3.02 0.00; Al -3.02 0.00 0.00"}}}, "compared": {"Ru-rich": {"lowest of these sites": {"r²SCAN": "Al site", "PBEsol": "Al site", "RPBE": "Al site", "optB86b-vdW": "Al site"}, "each route's highest saddle over the guest on its lowest site, eV": {"by Ru vacancies": {"r²SCAN": 5.18, "PBEsol": 5.32, "RPBE": 4.89, "optB86b-vdW": 5.04}, "by Al vacancies": {"r²SCAN": 5.57, "PBEsol": 5.58, "RPBE": 5.01, "optB86b-vdW": 5.27}}, "lowest of these routes": {"r²SCAN": "by Ru vacancies", "PBEsol": "by Ru vacancies", "RPBE": "by Ru vacancies", "optB86b-vdW": "by Ru vacancies"}}, "Al-rich": {"lowest of these sites": {"r²SCAN": "Ru site", "PBEsol": "Ru site", "RPBE": "Ru site", "optB86b-vdW": "Ru site"}, "each route's highest saddle over the guest on its lowest site, eV": {"by Ru vacancies": {"r²SCAN": 2.54, "PBEsol": 2.82, "RPBE": 2.4, "optB86b-vdW": 2.58}, "by Al vacancies": {"r²SCAN": 8.62, "PBEsol": 8.08, "RPBE": 7.58, "optB86b-vdW": 7.84}}, "lowest of these routes": {"r²SCAN": "by Ru vacancies", "PBEsol": "by Ru vacancies", "RPBE": "by Ru vacancies", "optB86b-vdW": "by Ru vacancies"}}}, "notes_on_the_results": {"doubts": ["The route by Ru vacancies has doubts, which its own record lists.", "The route by Al vacancies has doubts, which its own record lists."]}, "run_times": ["r²SCAN relaxation of the perfect supercell, in our DFT code (108 atoms): 33 s on 16 vCPUs (AMD EPYC).", "r²SCAN single points at the full cutoff, on the fine mesh with a search for lower electronic states, and on the coarse mesh, in our DFT code, 3 runs (108 atoms): 963 to 1,784 s each on 16 vCPUs (AMD EPYC).", "single points in PBEsol, RPBE, optB86b-vdW, in our DFT code, 3 runs (108 atoms): 70 to 162 s each on 8 vCPUs (AMD EPYC).", "relaxations of a reference crystal or molecule in each functional, in our DFT code, 8 runs (2 to 4 atoms): 5 to 54 s each on 8 vCPUs (AMD EPYC).", "a search for single sites' forms with the learned potential PET-MAD-S 1.6, which only proposes structures, 2 runs (108 atoms): 48 to 56 s each on 4 vCPUs (Intel Xeon).", "r²SCAN relaxations of one site, in our DFT code, 2 runs (108 atoms): 47 to 56 s each on 8 vCPUs (AMD EPYC, Intel Xeon)."]}